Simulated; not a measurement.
{"step": "SiH3SiH2SiH2* → SiH3SiH2* + SiH2*", "face": "CsCl-type RuSi(110)", "about": "Part of a network of reactions for the thermal atomic layer deposition of RuSi on itself. The slab was cut from the crystal at rev-vdW-DF2's lattice (a = 2.931 Å), and is 6.3 Å thick, with its lowest 50% of atoms held and Ru and Si outermost. In rev-vdW-DF2 it had the lowest surface energy of 8 endings of 5 low-index faces that aren't polar, each in its smallest cell, at chemical potentials midway between those of the film's equilibria with its two neighbouring solids. In rev-vdW-DF2's tests of this slab with Cl, CO and an adatom, a finer k-mesh than the energies' moved an energy of adsorption by up to 0.03 eV (1.5%), a wider cell (where the site was the same) by 0.02 eV (1.1%), and more held layers by 0.04 eV (2.2%), where the percentages are of those energies' mean size. The film is taken to be this form of the crystal, though it may grow in another, or be amorphous.", "method": "Plane-wave PAW DFT in our DFT code. rev-vdW-DF2 made the structures and vibrations, from starts that learned potentials proposed, and r²SCAN+rVV10, optB88-vdW and RPBE are single points on those structures. optB88-vdW is close kin to rev-vdW-DF2, so their agreement shows little, and RPBE has no dispersion, so it binds large fragments too weakly. A star marks what is adsorbed. Each fragment is alone in its cell on a clean face, where a film that grows is crowded and rough. Energies are electronic, with no zero-point energy unless they say so. The slab is Ru32Si32, with its lowest 32 atoms held, in a cell of 0.97 nm² by 22.5 Å, with a dipole correction. Its k-mesh is 2×2 shifted for structures and 3×3 for energies, which are extrapolated from a Gaussian smearing of 0.2 eV. Each energy had a search for lower electronic states. rev-vdW-DF2's also tested for a magnet, and the other methods have spin only where it found one. Wavenumbers are with the slab held still, so by the reduced mass the stretch of a bond to one of its atoms is too low, by up to about half where that atom is much the lighter. Reactants and products are each at their lowest found, and apart, from runs that aren't among those timed here. Atoms count as bonded within 1.22 times the sum of their covalent radii plus 0.1 Å, and hollows of different stacking aren't told apart.", "search": "The learned potential PET-MAD began 18 scans and 40 guesses with the bonds half made, and refined the lowest, which it also tried at 24 other places. Another learned potential climbed from 32 copies of the lowest tops. DFT tried 2 of the lowest paths, and a lower one may exist. Moves between sites and conformers are taken to be faster than the step. One calculator jumped between all these structures, which is the likely cause of any warning on its trajectory's energy.", "known_errors": ["Against 15 barriers of small molecules on Ru, Rh, Ir and NiAl, derived from measurements (three are those of functionals that match molecular beams, one of them RPBE), the mean absolute error was 0.41 eV (46% of the mean size) in rev-vdW-DF2, 0.50 (55%) in r²SCAN+rVV10, 0.35 (39%) in optB88-vdW and 0.16 (18%) in RPBE. On average rev-vdW-DF2 put the 7 from the gas 0.56 eV (77%) too low, the 5 splittings on the surface 0.29 eV (31%) too low and the 3 recombinations 0.28 eV (22%) too high. In rev-vdW-DF2, 29 differences between them of over 0.2 eV (0.87 on average) were 58% off, and 86% had the right sign. So rev-vdW-DF2 missed our pass mark (0.2 eV and 25%, with differences under 50% off and 85% right in sign). RPBE met it. Trends between faces are barely tested. No measured case had a halogen, a precursor or a large ligand, or was on Mo or a silicide.", "A random 162 steps were searched again on PET-MAD alone, about three times as hard and from another seed. In rev-vdW-DF2 its top was over 0.1 eV lower (about 14% of a typical barrier) in 24, and that much higher in 11. Only 10 of the lower ones were converged saddles that lead to the products, and those were at most 0.5 eV lower.", "As a test of the program alone, VASP made r²SCAN+rVV10 single points on the same structures for 1099 steps of smaller fragments without spin. Its barriers differed from our DFT code's by a mean 0.004 eV (0.6% of their mean size), and by at most 0.03."], "outcome": "The top is a saddle that was converged on DFT's forces, with a negative curvature along its mode. DFT relaxations from its two sides gave the structures before and after it. Those could stop at 0.05 eV/Å, so either may be a shelf and no true minimum.", "top_above_the_reactants_eV": {"rev-vdW-DF2": 0.81, "r²SCAN+rVV10": 0.88, "optB88-vdW": 0.76, "RPBE": 0.84, "range": "0.12 eV, 15% of their mean size (0.12 eV without RPBE)"}, "reaction_energy_eV": {"rev-vdW-DF2": 0.13, "r²SCAN+rVV10": 0.18, "optB88-vdW": 0.1, "RPBE": 0.1, "range": "0.08 eV, 63% of their mean size (0.08 eV without RPBE)", "signs": "agree"}, "rates": {"about": "By transition-state theory, at kT/h over the highest in free energy of the top and the two sides, with no tunnelling, diffusion or count of equivalent paths. Where two fragments meet, a constant is per site, and is to be multiplied by both coverages. The adsorbate's atoms vibrate harmonically on a rigid slab, with imaginary modes and those under 50 cm⁻¹ raised to that, which understates the entropy of what is loosely bound.", "°C": [200, 300, 400], "forward": {"rev-vdW-DF2_zero_point_change_to_the_top_eV": -0.04, "rev-vdW-DF2_prefactor_over_the_top_at_300_°C_per_s": "7.4e+12", "log10_rate_constant_per_s": {"rev-vdW-DF2": [4.6, 6.1, 7.1], "r²SCAN+rVV10": [3.8, 5.4, 6.6], "optB88-vdW": [5.1, 6.5, 7.5], "RPBE": [4.2, 5.8, 6.9], "range": [1.3, 1.1, 0.9], "range_without_RPBE": [1.3, 1.1, 0.9]}}, "backward": {"rev-vdW-DF2_zero_point_change_to_the_top_eV": -0.01, "rev-vdW-DF2_prefactor_over_the_top_at_300_°C_per_s": "5.3e+12", "log10_rate_constant_per_s": {"rev-vdW-DF2": [5.6, 6.9, 7.7], "r²SCAN+rVV10": [5.4, 6.7, 7.6], "optB88-vdW": [5.8, 7.0, 7.9], "RPBE": [4.9, 6.3, 7.2], "range": [0.9, 0.7, 0.7], "range_without_RPBE": [0.4, 0.3, 0.3]}}}, "in_rev-vdW-DF2": {"apart": {"SiH3SiH2SiH2*": "Si to 2 Ru (×3); H to 1 Ru", "SiH2*": "Si to 2 Ru and 2 Si", "SiH3SiH2*": "Si to 2 Ru and 2 Si; Si to 2 Ru; H to 1 Ru"}, "along_the_path": {"before": {"eV_against_the_top_on_the_structures_mesh": -0.81, "parting_Si1–Si4_Å": 2.92, "bonded": "Si to 2 Ru and 1 Si; Si to 2 Ru (×2); H to 1 Ru"}, "top": {"eV_against_the_top_on_the_structures_mesh": 0.0, "parting_Si1–Si4_Å": 3.94, "bonded": "Si to 1 Ru and 1 Si; Si to 2 Ru and 1 Si; Si to 2 Ru; H to 1 Ru"}, "after": {"eV_against_the_top_on_the_structures_mesh": -0.01, "parting_Si1–Si4_Å": 4.27, "bonded": "Si to 1 Ru and 2 Si; Si to 2 Ru and 1 Si; Si to 2 Ru; H to 1 Ru"}}, "at_the_top": {"bonds_to_the_slab_Å": {"Si1–Ru(s)": [2.33], "Si1–Si(s)": [2.64], "Si4–Ru(s)": [2.43, 2.47], "Si4–Si(s)": [2.92], "Si7–Ru(s)": [2.4, 2.61], "H9–Ru(s)": [1.74]}, "own_bonds_Å": {"Si1–H2": 1.5, "Si1–H3": 1.5, "Si4–H5": 1.5, "Si4–H6": 1.5, "Si4–Si7": 2.91, "Si7–H8": 1.5, "Si7–H9": 1.7, "Si7–H10": 1.5}, "bader_charge_e": 0.64, "bader_charges_e": {"Si1": 1.55, "Si4": 1.54, "Si7": 1.88}, "work_function_eV": {"clean": 5.14, "with_it": 5.0}, "d_band_centre_of_the_bonded_atoms_when_clean_eV": -1.33, "largest_move_of_a_slab_atom_Å": 0.21, "wavenumbers_cm-1": "56i 92 97 100 170 223 260 304 318 323 351 477 498 514 520 524 581 633 678 927 947 961 1189 1535 2074 2081 2088 2108 2115 2115", "structure_Å": "Si1 0.00 0.00 2.07; H2 1.28 0.16 2.83; H3 -0.95 -0.65 3.03; Si4 -2.88 -2.69 1.95; H5 -3.82 -1.95 2.87; H6 -1.90 -3.37 2.87; Si7 -4.57 -5.05 2.07; H8 -3.61 -5.77 2.96; H9 -5.52 -6.42 1.72; H10 -5.60 -4.41 2.94; Si(s) 0.48 -1.62 0.04; Ru(s) -0.45 0.83 -0.07; Si(s) -4.65 -1.50 -0.04; Ru(s) -2.12 -1.66 -0.11; Ru(s) -3.82 -3.97 0.06; Ru(s) -5.42 -6.37 -0.02"}}, "doubts": ["Some of these results are doubtful; see the notes after them."], "notes_on_the_results": {"doubts": ["SiH3SiH2* is 0.63 eV higher in rev-vdW-DF2 in the lowest pose found with no bond past the usual limit."]}, "run_times": ["a search for a fragment's poses with the learned potential PET-MAD (74 atoms): 651 s on 16 vCPUs (AMD EPYC).", "a search for a step's saddles with the learned potential PET-MAD (74 atoms): 552 s on 16 vCPUs (AMD EPYC).", "rev-vdW-DF2 search for a saddle and its ends in our DFT code, with the learned potential PET-MAD choosing the steps (74 atoms): 428 s on 16 vCPUs (AMD EPYC).", "rev-vdW-DF2 relaxation of a slab in our DFT code (64 atoms): 22 s on 16 vCPUs (AMD EPYC).", "rev-vdW-DF2 single point on a slab in our DFT code, with a search for lower electronic states, 3 runs (64 to 74 atoms): 13 to 206 s each on 16 vCPUs (AMD EPYC).", "r²SCAN+rVV10 single point on a slab in our DFT code, with a search for lower electronic states, 2 runs (64 to 74 atoms): 57 to 112 s each on 16 vCPUs (AMD EPYC).", "optB88-vdW single point on a slab in our DFT code, with a search for lower electronic states, 2 runs (64 to 74 atoms): 25 to 36 s each on 16 vCPUs (AMD EPYC).", "RPBE single point on a slab in our DFT code, with a search for lower electronic states, 2 runs (64 to 74 atoms): 15 to 35 s each on 16 vCPUs (AMD EPYC).", "searches for saddles and their ends with a learned potential, and not DFT (74 atoms): 20 s on one shared H100.", "rev-vdW-DF2 force constants of an adsorbate by finite differences in our DFT code, 2 runs (74 atoms): 332 to 387 s each on 16 vCPUs (AMD EPYC)."]}